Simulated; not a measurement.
{"material": "amorphous SiO₂/largely crystalline HfO₂ with an oxide layer of 75% Pm and 25% Eu", "family": "dipole layers between amorphous silica and largely crystalline hafnia", "design": {"dopant": "Eu", "codopant": "Pm", "share": 75}, "added_cations_1e14_per_cm2": {"Eu": 1.81, "Pm": 5.44}, "method": "Learned potentials made this structure. NEP89 quenched the two films, and PET-MAD relaxed them, and then, with every mass set to 25 u, melted the middle of the stack at 5000 K, held it at 3200 K for 4.5 ps, cooled it to 1400 K in 9 ps and then to 100 K, and relaxed it. r²SCAN in VASP at 420 eV (PAW, Γ point, dipole correction) then relaxed it for up to 12 steps, towards 0.12 eV/Å. Atoms tagged 0 stayed where the potentials put them, and those tagged 2 moved as one body. A threshold shift is the vacuum step of a blank, which is the same stack with a layer of HfO₂, less this stack's. The learned potential is poor for open 4f shells, so it melted Y in place of Eu, and only the DFT relaxation tells the two apart. There Eu is trivalent, with its 4f electrons held in the core, so their levels are left out of the gap. The learned potential is poor for open 4f shells, so it melted La in place of Pm, and only the DFT relaxation tells the two apart. There Pm is trivalent, with its 4f electrons held in the core, so their levels are left out of the gap. Our DFT code has no PAW file of Eu, Gd or Yb with 4f in the core, so VASP calculated these cells. The undoped ones are our DFT code's.", "check_against_measurements": "This method missed its check: for six elements, differences between mean shifts were 0.32 V off, where 0.25 was allowed and predicting no change gives 0.44. That supports a large change's direction, and not its size. The other quantities are unchecked. No measured shift was compared for Eu. No measured shift was compared for Pm.", "limits": "There is no silicon channel, gate metal or fixed charge, and the layer was put at the interface by hand. The potentials have no explicit long-range electrostatics. PET-MAD's energies favour large dipoles more than r²SCAN's do, so it probably exaggerates differences between layers. The slab's free faces can set its gap. The melt's height is fixed by an assumed volume for each oxide, which the added thickness mostly repeats.", "note": "This is one small glass. Its step scatters from glass to glass by 0.6 to 1.2 V, depending on the layer, so only the mean of many is a prediction. A state's shares are of its weight inside VASP's PAW spheres, and another division would give other shares.", "caution": "Some of these results are doubtful; see the notes after them.", "zero_of_the_shifts": "The blank only adds HfO₂ to HfO₂, which should shift nothing, yet its vacuum step lies 0.26 ± 0.05 V from that of the stack with no layer, for an unknown cause. So the zero of these shifts is unsure by about that much, and those from the blank were mostly more negative than the measured ones.", "threshold_shift_of_all_cells_V": {"mean": -0.5, "standard_error": 0.063, "cells": 128, "mean_from_the_stack_with_no_layer": -0.236}, "r2SCAN": {"vacuum_step_hafnia_less_silica_eV": -1.486, "slab_gap_eV": 3.457, "highest_filled_state_shares": {"O": 0.9, "Si": 0.0, "Hf": 0.03, "Eu": 0.0, "Pm": 0.07}, "lowest_empty_state_shares": {"O": 0.14, "Si": 0.0, "Hf": 0.86, "Eu": 0.0, "Pm": 0.0}, "threshold_shift_V": -0.132, "largest_force_left_eV_per_angstrom": 0.077, "dopants": {"Eu": {"effective_coordination_number": 4.77, "oxygen_bond_angstrom": 2.249, "share_of_its_oxygens_on_Si": 0.9, "share_of_its_oxygens_on_Hf": 0.2}, "Pm": {"effective_coordination_number": 5.59, "oxygen_bond_angstrom": 2.39, "share_of_its_oxygens_on_Si": 0.43, "share_of_its_oxygens_on_Hf": 0.63}}, "Si_O_Si_bridges": 41, "oxygens_on_one_Si": 14, "O_O_bonds": 0}, "structure_from_the_learned_potentials": {"cell_angstrom": [10.5, 10.5, 30.0], "elements": "O O O O O O Si Si O Si Si O Si Si O O O Si O O O O O Si O Si O O O O O O Si O O Si Si Si O Si O O O O Si O O O Si O O Si Si Si O Si O O O Si O Si O O O Si O O O Si O O O Hf O Hf O O Hf O O O O O Hf Hf O O O O O O Hf O Hf O O O O Hf O O O O O O Hf Hf Hf Hf O O Hf O O O Hf Hf O O O Hf O O O Hf Hf Hf O Hf O O O Hf Hf O O Hf O O O O O Hf Eu O O Pm O Pm Eu O Pm O O Pm O O O O Pm O O Pm", "tags": "01001011010111000000111110000110010111011001010100001110001000111111111121122112221212221211211211112221111212112222212221212222212112111211211111111111111111111111", "positions_angstrom": [[6.141, 8.973, 7.684], [10.406, 2.785, 12.379], [9.391, 1.949, 9.443], [10.166, 5.298, 6.637], [0.891, 7.853, 10.345], [6.963, 2.756, 8.796], [8.343, 3.195, 9.559], [0.07, 8.586, 14.522], [1.742, 6.793, 5.865], [4.217, 8.722, 10.864], [8.683, 5.002, 7.244], [8.945, 0.655, 11.516], [8.888, 2.172, 12.182], [5.021, 9.28, 13.437], [5.403, 3.307, 6.838], [3.148, 7.397, 8.042], [1.824, 9.548, 8.367], [3.17, 6.574, 6.638], [3.683, 3.306, 8.816], [4.172, 9.455, 9.433], [5.386, 9.259, 11.829], [8.1, 2.115, 13.54], [8.899, 5.655, 12.305], [3.61, 3.199, 10.458], [4.385, 7.112, 10.634], [0.199, 6.823, 6.388], [8.494, 9.266, 6.96], [4.538, 7.1, 5.909], [6.724, 8.22, 5.388], [4.579, 2.852, 13.864], [2.292, 1.626, 12.984], [7.877, 6.436, 7.022], [0.592, 8.653, 8.954], [2.045, 3.212, 10.876], [10.077, 9.801, 9.437], [9.043, 0.426, 9.909], [1.516, 8.055, 11.852], [7.354, 8.117, 14.502], [7.638, 0.006, 9.198], [7.347, 5.906, 12.404], [4.369, 0.26, 13.639], [3.407, 5.007, 6.889], [8.854, 4.558, 8.817], [1.905, 6.64, 12.483], [5.357, 8.448, 6.327], [8.904, 8.57, 14.697], [4.016, 9.436, 6.669], [2.806, 9.015, 11.615], [8.147, 7.855, 6.178], [7.968, 3.675, 6.558], [6.979, 1.038, 6.85], [7.304, 10.127, 7.671], [3.93, 1.675, 12.973], [5.224, 5.779, 10.272], [4.457, 5.4, 15.911], [4.506, 4.257, 7.805], [0.11, 7.644, 7.79], [5.345, 5.358, 8.718], [7.15, 7.382, 13.104], [3.329, 9.028, 8.117], [9.567, 7.525, 5.41], [6.842, 2.643, 7.186], [8.106, 3.222, 11.157], [0.482, 9.696, 15.6], [6.376, 9.434, 14.419], [9.233, 4.212, 16.455], [4.352, 4.588, 11.015], [4.288, 7.934, 13.883], [6.682, 5.942, 10.904], [1.516, 2.921, 12.41], [0.475, 8.741, 12.947], [4.28, 1.99, 11.351], [10.273, 3.636, 24.61], [1.315, 0.942, 20.415], [3.158, 7.853, 20.598], [10.271, 10.326, 23.084], [5.021, 9.208, 22.797], [6.598, 5.35, 21.02], [5.094, 0.878, 20.38], [5.021, 6.486, 22.598], [5.022, 3.956, 22.788], [6.769, 3.637, 24.607], [3.584, 10.483, 17.465], [8.521, 9.212, 22.792], [5.022, 4.195, 20.161], [6.771, 5.075, 23.078], [10.274, 6.442, 24.55], [10.269, 1.193, 24.561], [3.867, 2.524, 19.927], [1.52, 9.206, 22.793], [10.436, 2.587, 20.773], [7.001, 7.378, 15.924], [1.52, 7.734, 24.182], [3.166, 0.147, 20.905], [5.188, 7.479, 20.66], [8.522, 3.961, 22.796], [5.561, 3.947, 18.184], [8.515, 1.252, 19.083], [1.809, 4.787, 18.976], [7.188, 2.639, 17.956], [5.029, 1.235, 22.6], [8.521, 6.489, 22.595], [3.268, 8.882, 24.612], [6.418, 2.687, 20.602], [8.511, 3.965, 19.554], [9.535, 7.74, 19.652], [8.369, 6.136, 20.238], [1.521, 2.487, 24.186], [8.455, 9.448, 20.001], [5.02, 7.736, 24.184], [10.089, 10.406, 20.957], [7.172, 7.943, 20.628], [10.273, 5.073, 23.078], [3.272, 6.44, 24.554], [1.526, 6.484, 22.596], [10.269, 8.884, 24.609], [3.271, 10.321, 23.084], [8.393, 2.208, 20.781], [6.77, 6.443, 24.553], [6.772, 8.885, 24.61], [8.522, 1.241, 22.601], [0.102, 3.753, 19.082], [1.523, 3.954, 22.792], [10.374, 5.397, 20.742], [3.272, 3.634, 24.609], [3.272, 5.072, 23.079], [8.52, 7.739, 24.18], [5.023, 2.489, 24.183], [3.274, 1.192, 24.553], [5.703, 6.184, 17.279], [1.517, 1.234, 22.603], [6.986, 0.126, 21.002], [5.799, 1.196, 18.534], [6.771, 10.327, 23.085], [3.065, 8.958, 18.747], [7.54, 6.38, 18.386], [6.73, 1.709, 16.286], [8.522, 2.488, 24.187], [9.735, 4.411, 14.988], [3.346, 5.146, 21.028], [6.776, 1.194, 24.561], [5.03, 9.31, 19.617], [7.584, 4.287, 16.498], [1.795, 6.306, 20.314], [6.659, 3.164, 14.596], [1.811, 7.334, 18.48], [10.05, 5.219, 17.494], [10.385, 0.567, 17.305], [1.282, 10.0, 18.952], [5.832, 9.892, 17.022], [0.153, 5.502, 13.4], [2.056, 3.605, 16.478], [3.993, 5.604, 13.5], [1.917, 4.192, 13.316], [9.478, 2.8, 17.27], [9.213, 7.477, 17.224], [1.231, 2.043, 18.683], [8.318, 9.483, 17.979], [0.477, 7.091, 15.086], [6.388, 4.98, 13.33], [2.105, 5.74, 16.718], [4.91, 6.134, 19.222], [4.545, 7.864, 17.387], [3.5, 2.389, 17.508]]}, "structure_after_r2SCAN": {"cell_angstrom": [10.5, 10.5, 30.0], "elements": "O O O O O O Si Si O Si Si O Si Si O O O Si O O O O O Si O Si O O O O O O Si O O Si Si Si O Si O O O O Si O O O Si O O Si Si Si O Si O O O Si O Si O O O Si O O O Si O O O Hf O Hf O O Hf O O O O O Hf Hf O O O O O O Hf O Hf O O O O Hf O O O O O O Hf Hf Hf Hf O O Hf O O O Hf Hf O O O Hf O O O Hf Hf Hf O Hf O O O Hf Hf O O Hf O O O O O Hf Eu O O Pm O Pm Eu O Pm O O Pm O O O O Pm O O Pm", "tags": "01001011010111000000111110000110010111011001010100001110001000111111111121122112221212221211211211112221111212112222212221212222212112111211211111111111111111111111", "positions_angstrom": [[6.141, 8.973, 7.684], [10.385, 2.797, 12.378], [9.391, 1.949, 9.443], [10.166, 5.298, 6.637], [0.887, 7.873, 10.364], [6.963, 2.756, 8.796], [8.34, 3.194, 9.571], [0.017, 8.677, 14.548], [1.742, 6.793, 5.865], [4.193, 8.753, 10.872], [8.683, 5.002, 7.244], [8.982, 0.619, 11.504], [8.895, 2.117, 12.182], [4.996, 9.333, 13.392], [5.403, 3.307, 6.838], [3.148, 7.397, 8.042], [1.824, 9.548, 8.367], [3.17, 6.574, 6.638], [3.683, 3.306, 8.816], [4.172, 9.455, 9.433], [5.38, 9.332, 11.792], [8.137, 1.981, 13.551], [8.836, 5.719, 12.177], [3.586, 3.218, 10.45], [4.318, 7.138, 10.644], [0.199, 6.823, 6.388], [8.494, 9.266, 6.96], [4.538, 7.1, 5.909], [6.724, 8.22, 5.388], [4.556, 2.924, 13.812], [2.269, 1.668, 12.989], [7.877, 6.436, 7.022], [0.592, 8.653, 8.954], [2.012, 3.199, 10.837], [10.077, 9.801, 9.437], [9.048, 0.42, 9.899], [1.507, 8.118, 11.872], [7.306, 8.202, 14.432], [7.638, 0.006, 9.198], [7.296, 6.05, 12.318], [4.331, 0.302, 13.613], [3.407, 5.007, 6.889], [8.854, 4.558, 8.817], [1.918, 6.72, 12.53], [5.357, 8.448, 6.327], [8.853, 8.622, 14.699], [4.016, 9.436, 6.669], [2.78, 9.091, 11.608], [8.147, 7.855, 6.178], [7.968, 3.675, 6.558], [6.979, 1.038, 6.85], [7.304, 10.127, 7.671], [3.907, 1.723, 12.952], [5.169, 5.817, 10.258], [4.174, 5.668, 15.763], [4.506, 4.257, 7.805], [0.11, 7.644, 7.79], [5.345, 5.358, 8.718], [7.189, 7.546, 12.988], [3.329, 9.028, 8.117], [9.567, 7.525, 5.41], [6.842, 2.643, 7.186], [8.086, 3.175, 11.174], [0.338, 9.804, 15.644], [6.322, 9.516, 14.414], [8.953, 4.397, 16.329], [4.298, 4.626, 11.009], [4.301, 7.955, 13.773], [6.643, 6.043, 10.822], [1.493, 2.947, 12.378], [0.459, 8.797, 12.978], [4.263, 2.01, 11.333], [10.02, 3.85, 24.363], [1.067, 1.142, 20.186], [2.911, 8.071, 20.354], [10.018, 10.54, 22.837], [4.768, 9.422, 22.55], [6.358, 5.511, 20.794], [4.835, 1.076, 20.154], [4.767, 6.7, 22.351], [4.769, 4.17, 22.541], [6.516, 3.851, 24.36], [3.343, 10.71, 17.251], [8.268, 9.425, 22.545], [4.752, 4.398, 19.935], [6.518, 5.289, 22.831], [10.02, 6.656, 24.303], [10.016, 1.407, 24.314], [3.589, 2.732, 19.752], [1.267, 9.42, 22.546], [10.206, 2.779, 20.527], [6.933, 7.383, 15.789], [1.267, 7.948, 23.934], [2.909, 0.341, 20.667], [4.92, 7.708, 20.426], [8.269, 4.175, 22.548], [5.207, 4.108, 17.971], [8.254, 1.432, 18.876], [1.581, 5.012, 18.782], [6.886, 2.823, 17.838], [4.776, 1.449, 22.353], [8.268, 6.702, 22.348], [3.015, 9.096, 24.365], [6.189, 2.878, 20.283], [8.292, 4.143, 19.339], [9.298, 7.933, 19.483], [8.116, 6.313, 20.035], [1.268, 2.701, 23.939], [8.2, 9.624, 19.81], [4.767, 7.949, 23.937], [9.828, 10.618, 20.735], [6.907, 8.132, 20.406], [10.02, 5.287, 22.831], [3.018, 6.653, 24.306], [1.272, 6.697, 22.348], [10.016, 9.097, 24.362], [3.018, 10.534, 22.836], [8.182, 2.422, 20.551], [6.517, 6.657, 24.306], [6.518, 9.098, 24.363], [8.269, 1.455, 22.354], [-0.102, 3.953, 18.839], [1.27, 4.168, 22.544], [10.132, 5.592, 20.525], [3.019, 3.848, 24.362], [3.019, 5.286, 22.832], [8.267, 7.952, 23.933], [4.77, 2.703, 23.936], [3.02, 1.406, 24.306], [5.498, 6.401, 17.087], [1.264, 1.448, 22.356], [6.715, 0.316, 20.778], [5.446, 1.421, 18.298], [6.518, 10.54, 22.838], [2.8, 9.204, 18.514], [7.329, 6.562, 18.22], [6.68, 1.79, 16.184], [8.268, 2.702, 23.94], [9.223, 4.496, 14.782], [3.101, 5.386, 20.803], [6.522, 1.408, 24.314], [4.777, 9.544, 19.384], [7.305, 4.436, 16.476], [1.536, 6.538, 20.085], [6.705, 3.268, 14.438], [1.574, 7.563, 18.256], [9.816, 5.438, 17.276], [10.037, 0.757, 17.176], [1.01, 10.216, 18.736], [5.589, 10.148, 16.888], [0.07, 5.538, 13.372], [1.817, 3.834, 16.313], [3.91, 5.664, 13.447], [1.893, 4.249, 13.233], [9.315, 2.998, 17.109], [9.012, 7.655, 17.126], [1.002, 2.226, 18.454], [8.084, 9.657, 17.792], [0.408, 7.17, 15.121], [6.274, 5.18, 13.243], [1.958, 5.946, 16.608], [4.684, 6.343, 19.01], [4.428, 8.109, 17.191], [3.181, 2.564, 17.402]]}, "notes_on_the_results": {"known_limit": "Where our DFT code holds a lanthanide's 4f shell in the core, it uses pslibrary's PAW files with an added f projector. That projector was set by agreement with VASP, so a repeat in VASP isn't wholly independent. "}, "run_times": ["melt and quench of 2 cells with the learned potential PET-MAD, 64 runs (164 atoms): 1,916 to 7,999 s each on 4 vCPUs (AMD EPYC, Intel Xeon).", "r²SCAN relaxation in VASP, 128 runs (164 atoms): 861 to 7,116 s each on 16 vCPUs (AMD EPYC, Intel Xeon).", "HSE06 single point in VASP, 4 runs (164 atoms): 1,146 to 2,007 s each on 16 vCPUs (AMD EPYC)."]}